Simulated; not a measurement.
{"formula": "Sc3Co6Si2", "space_group": "Im-3m", "property": "magnetic ground state among collinear orders", "method": {"name": "r²SCAN", "program": "dft", "known_error": "On metals of V to Ni other than oxides and halides in our tests, it told rightly whether a magnet has a net moment or is an antiferromagnet in 82 of 96, made strong magnets' net moments 14% too large on average, and gave moments to 13 of 22 that have no magnetic order. Its competing phases and elements may have used any of our builds. Put on one zero, their energies agreed within 0.13 meV per atom in nine of ten, but about one magnetic run in fifty ended in another state."}, "notes": ["The moments are spins alone, and a site's is that within a sphere whose radius is about 0.4 of its atom's shortest bond.", "Moments that are too large can reverse the polarisation's sign, as they do in iron.", "r²SCAN puts the magnetic metals Cr, Fe and Co too low in energy beside many of their compounds, so one that has been made can seem unstable, most of all where that element is among its competing phases.", "In our tests r²SCAN made most magnetic metals' net moments too large, a few by over half. A weak moment can be several times too large, and even a large one may not be real."], "caution": "Some of these results are doubtful; see the notes after them.", "structure": {"cell": {"a": 8.443}, "sites": [["Sc", "12e", 0.2839, 0, 0], ["Co", "24h", 0, 0.3378, 0.3378], ["Si", "8c", 0.25, 0.25, 0.25]], "relaxed_in": "r²SCAN", "starting_structure": "a calculated one from the Alexandria database"}, "values": {"magnetic_order": "ferromagnetic", "kind_of_order_is_decided_in_this_method": true, "net_moment_μB_per_formula_unit": 6.55, "magnetisation_T": 0.51, "site_moments_μB": {"Sc": -0.17, "Co": 1.31}, "spin_polarisation_at_fermi_level_percent": -9, "list_of_orders": [{"order": "parallel spins", "energy_meV_per_magnetic_atom": 0}, {"order": "spins opposed in 1/4 of the Co–Co pairs at 2.44 Å, 1/3 at 2.74 Å and half at 4.03 Å", "energy_meV_per_magnetic_atom": 48}, {"order": "spins opposed in 1/3 of the Co–Co pairs at 2.44 Å, half at 2.74 Å and 2/3 at 4.03 Å", "energy_meV_per_magnetic_atom": 57}, {"order": "spins opposed in 1/3 of the Co–Co pairs at 2.44 Å, half at 2.74 Å and 1/3 at 4.03 Å", "energy_meV_per_magnetic_atom": 58}, {"order": "spins opposed in all of the Co–Co pairs at 2.44 Å, none at 2.74 Å and none at 4.03 Å (0.2 μB on Co)", "energy_meV_per_magnetic_atom": 151}]}, "ground_state": {"method": "r²SCAN", "program": "dft", "energy_above_hull_meV_per_atom": 20}, "notes_on_the_results": {"notes": ["By their coarse meshes of k-points, the list's energies can be several meV off.", "The polarisation is averaged over about 0.1 eV, and is negative since it favours the minority spin.", "This is the lowest state found from 11 collinear starts. The list's distances and energies, per Co, are from rougher runs with fewer k-points, on the structure relaxed from parallel spins. With the two compared states relaxed and with the full k-points, the best other state of short period (spins opposed in 1/3 of the pairs at 2.44 Å, half at 2.74 Å and 2/3 at 4.03 Å) lies 50 meV per Co higher. An order that turns over less often, as with two layers up and two down, or unevenly, as with one spin in four, lies closer to parallel spins, at +42 meV per Co with the full k-points, but isn't counted as the best other state. The list leaves out further states, from +75 up."]}}